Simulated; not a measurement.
{"formula": "SO2F2", "space_group": "P4_12_12", "property": "band gap", "method": {"name": "HSE06, without phonons or spin–orbit coupling, but for the values that name the coupling", "program": "dft", "known_error": "In our tests on crystals of molecules or rare-gas atoms, HSE06's gap was 2 to 4.6 eV narrower than our G₀W₀'s and 3.8 narrower than one measured band gap, though 0.3 above one edge of absorption."}, "notes": ["HSE06's band edges were sought on its k-mesh, at points where the ground state's bands lie at or near their edges, and where its own levels pointed to a narrower gap. So a place that symmetry doesn't fix is usually taken from those bands, and is only rough.", "Coordinates of k are in the reciprocal axes of the conventional cell."], "values": {"band_gap_eV": 8.34, "gap_type": "indirect, but nearly direct", "valence_top_at": "near k = (0.44, 0, 0)", "conduction_bottom_at": "Γ", "least_direct_gap_eV": 8.36, "least_direct_gap_at": "Γ", "band_gap_with_spin_orbit_eV": 8.34}, "structure": {"cell": {"a": 5.055, "c": 11.078}, "sites": [["S", "4a", 0.0782, 0.0782, 0], ["O", "8b", 0.0057, 0.3346, 0.9626], ["F", "8b", 0.0133, 0.1179, 0.4021]], "relaxed_in": "r²SCAN+rVV10", "starting_structure": "a calculated one from the Materials Project"}, "ground_state": {"method": "r²SCAN+rVV10", "program": "dft", "energy_above_hull_meV_per_atom": 0, "band_gap_eV": 6.96, "magnetic_order": "none"}, "notes_on_the_results": {"notes": ["Spin–orbit coupling doesn't change the gap in r²SCAN on this structure, and so is taken not to change HSE06's."]}, "run_times": {"this_property": ["HSE06 single point with band energies (20 atoms, 16 k-points, bands at 4 k-points): 19 s on 16 vCPUs (AMD EPYC).", "r²SCAN single point, 2 runs (20 atoms): 9 s (32 k-points) and 23 s (128 k-points) on 4 vCPUs (AMD EPYC).", "r²SCAN single point with band energies (20 atoms, 32 k-points, bands at 43 k-points): 8 s on 16 vCPUs (AMD EPYC).", "r²SCAN single point with band energies, 2 runs (20 atoms, 32 k-points): 12 s (bands at 7 k-points) and 13 s (bands at 8 k-points) on 4 vCPUs (AMD EPYC).", "r²SCAN+SOC single point with band energies (20 atoms, 32 k-points, with a search for the band edges over many further k-points): 40 s on 16 vCPUs (AMD EPYC).", "Together these used 22 vCPU-minutes.", "Of these, the runs added for a study of the band edges with spin–orbit coupling (methods run: r²SCAN, r²SCAN+SOC) used 17 vCPU-minutes.", "A calculation may also rest on runs that weren't added for it."]}}